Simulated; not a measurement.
{"formula": "Cs2RbSmF6", "space_group": "P2_1/c", "property": "refractive index and optical absorption", "method": {"name": "r²SCAN by independent particles, moved to HSE06's gap, without excitons, local fields, phonons or spin–orbit coupling", "program": "our DFT code", "known_error": "We have no test with 4f electrons held in the core, and in our tests on 54 other crystals with direct gaps over 1.2 eV, it missed the refractive index measured below the gap by 3% on average."}, "notes": ["The 4f electrons of Sm are held in the core, so every transition from or to them is missing, and the real crystal can absorb light below these onsets.", "The onsets rest on HSE06's gap, which is too narrow in such halides, and leave out excitons, which lower a real edge and so take back part of that error. In our tests on five, that gap lay from 1.5 eV under the measured edge of absorption to 0.3 above it.", "The remaining notes are on the crystal's structure and ground state.", "Sm is calculated as trivalent, with its 4f electrons held in the core, so their moment and levels are left out. Its PAW file is pslibrary's, regenerated with an added f projector that was set by agreement with VASP.", "Sm's empty 4f level may really lie below the conduction band, and narrow the gap.", "The gap in r²SCAN is usually too narrow, unless a real 4f level lies inside it."], "structure": {"cell": {"a": 6.847, "b": 6.947, "c": 11.866, "beta": 125.23}, "sites": [["Cs", "4e", 0.2396, 0.0361, 0.7492], ["Rb", "2a", 0, 0, 0], ["Sm", "2d", 0.5, 0, 0.5], ["F", "4e", 0.2018, 0.1882, 0.4625], ["F", "4e", 0.2673, 0.7411, 0.4519], ["F", "4e", 0.3567, 0.0308, 0.2767]], "relaxed_in": "r²SCAN", "starting_structure": "a calculated one from the Alexandria database"}, "values": {"refractive_index_at_long_wavelengths": 1.47, "electronic_permittivity": 2.15, "refractive_index_at_589_nm": 1.47, "birefringence_at_long_wavelengths": 0.002, "birefringence_at_589_nm": 0.002, "abbe_number": 85, "onset_of_direct_absorption_at_1_per_μm_eV": 8.48, "onset_above_band_gap_eV": 0.08, "onset_of_direct_absorption_at_10_per_μm_eV": 9.55, "direct_absorption_at_589_nm_per_μm": 0, "efficiency_of_an_ideal_solar_cell_0.5_μm_thick_by_direct_absorption_percent": 0.0}, "ground_state": {"method": "r²SCAN", "program": "our DFT code", "energy_above_hull_meV_per_atom": 8, "magnetic_order_without_4f_moments": "none"}, "notes_on_the_results": {"notes": ["Every transition is moved up by 1.23 eV, which makes the least direct gap 8.41 eV, as in HSE06. That is also its band gap.", "The transition across r²SCAN's least direct gap, at Γ, is allowed: its Kane energy 2|p|²/m is 1.14 eV, as a mean over polarisations. That is summed over the 4 transitions within about 0.03 eV of the lowest.", "The polarisations' onsets lie close together: their spread, from where one reaches 1 per μm to where all do, is 0.04 eV.", "Up to 15 eV, the mean ε₂, smoothed by 0.1 eV, has peaks of 3.1 at 10.5 eV and 3.9 at 14.5 eV."]}, "run_times": {"this_property": ["Our DFT code, HSE06 single point with band energies (20 atoms, 12 k-points, bands at 7 k-points): 5.9 min on 16 vCPUs (Intel Xeon).", "Our DFT code, r²SCAN single point with independent-particle optics (20 atoms, 36 k-points, 18-point k-mesh for the optics, 190 bands, k·p interpolation between the k-points): 2.4 min on 4 vCPUs (Intel Xeon).", "Our DFT code, r²SCAN single point with independent-particle optics (20 atoms, 36 k-points, 1 k-point for the optics, 71 empty bands): 57 s on 4 vCPUs (Intel Xeon).", "Together these used 1.8 vCPU-hours."]}}